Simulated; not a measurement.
{"title": "The residual resistivity of FeSi2 (α phase, with no vacancies) with Fe on sites of Si, 6.2 for each 100 of all its sites, which is 9% of its Si sites", "composition, at.%": {"Fe": 39.6, "Si": 60.4}, "the perfect crystal": "FeSi2 (α phase, with no vacancies), P4/mmm (123)", "series": ["The residual resistivity of FeSi2 (α phase, with no vacancies) with Fe on sites of Si", "The residual resistivity of FeSi2 (α phase, with no vacancies) with defects, about 6 for each 100 of all the crystal's sites", "The residual resistivity of silicides with the other element on sites of Si, about 6 for each 100 of all the crystal's sites"], "method": "The Kubo–Greenwood formula, summed by our own script on the levels and velocities of plane-wave PAW DFT in VASP 6.6.1, in PBEsol, r²SCAN and LDA, all on structures that PBEsol relaxed at 400 eV on 2×2×2 k-points. Each method keeps one self-consistent run on each cell, on 8 other inequivalent k-points, at 400 eV, with a Gaussian smearing of 0.1 eV and the PBE PAW datasets Si and Fe. The moments are collinear. In each cell's first start they were parallel, but free to turn over. Each spin's resistivity is fitted alone, and the two are combined in parallel, as if no spin flipped. PBEsol comes first, since r²SCAN tends to overestimate metals' moments. Since weak moments are easily lost, that start's charge first settled without spin, and moments of 1.2 μB on each Fe then had 20 steps of plain mixing, before Pulay's. The atoms' relaxation lacked that care, and may have had smaller moments or none. In r²SCAN, each cell also had a second start, without that care, from the moments that its relaxation ended with. That run is the one given wherever it ended over 0.01 eV lower, which was for 1 cell in r²SCAN (by 0.07 eV). No other magnetic order was tried. The perfect crystal was run without spin, though r²SCAN gives it moments in some of our other runs. A periodic cell conducts perfectly by itself, so each one's conductivity, as a mean over directions, was summed with an added scattering rate η of 0.1 to 0.5 eV (a Lorentzian's half width), and fitted to 1/(ρ + aη) + cη. The result is the cells' mean ρ, and the extrapolation is our own. The atoms are at rest, so it leaves out phonons, as well as grain boundaries, surfaces, spin–orbit coupling and localisation beyond the cell.", "structures found by": "Three supercells of different shapes each had 64 Fe and 128 Si sites. In each, 12 random Si atoms were replaced by Fe. Each cell was shaken and relaxed on the learned potential PET-MAD, and PBEsol then relaxed its atoms and its cell. The disorder is frozen in, and wasn't annealed. We didn't calculate whether the crystal would hold so much, or would hold it in this form, so a real film may instead have other defects, clusters or a second phase.", "our tests": "We compared about 680 of our results with about 3 defects for each 100 sites, in PBEsol, with the dilute limit by another method and program, which they needn't match exactly. In hosts with ample carriers, about 530 defects with no spin gave a median of 0.99 times that limit, with four fifths between 0.78 and 1.22 times, and all between 0.3 and 2.5. Another 70 weak scatterers, whose limit is under 5 µΩ·cm, gave 0.8 to 2.3 times, and 34 that were run with spin 0.2 to 1.9. In semimetals and other hosts with few carriers, 46 gave 0.1 to 3.3 times. That leaves out the cases that we call unresolved and ten whose guests lay in another place, and no larger amount was compared. The functionals share these errors, so their spread is no bound on them.", "lab check": "This method narrowly passed its lab check on crystals. r²SCAN (or PBEsol, for three with moments) was off by a factor of 1.32 on average, where our limit for passing is 1.35, against the measured residual resistivities of 21 crystals with 2 to 26% of vacancies or solutes. It gave 0.6 to 1.3 times the measured value, but 3.5 times for one nitride whose perfect crystal is unstable. It put in the right order all ten pairs that differ only in amount, and whose measured values differ by over 20%. None had interstitials or exchanged atoms, and none was of NiAl, TiN, Ru, Mo, Rh or Ir.", "doubts": ["Some of these results are doubtful; see the notes after them."], "results": {"PBEsol": {"the residual resistivity, in µΩ·cm": 299, "the same from each cell alone, µΩ·cm": [326, 294, 278], "the same from η of 0.2 to 0.6 eV, µΩ·cm": 301, "the same for each spin alone, along the starting moments and against them, as a mean over the cells with spin, µΩ·cm": [570, 640], "the same for the perfect crystal, which should give zero, µΩ·cm": 32.7, "states at the Fermi level, per eV and atom": 0.43, "the perfect crystal's states there": 0.36, "mean and largest size of an atom's moment, μB": [0.15, 2.2], "each cell's net moment and the sum of its atoms' moments' sizes, μB": [[21.8, 24.9], [25.8, 28.9], [26.4, 29.9]]}, "r²SCAN": {"the residual resistivity, in µΩ·cm": 237, "the same from each cell alone, µΩ·cm": [242, 231, 238], "the same from η of 0.2 to 0.6 eV, µΩ·cm": 253, "the same for each spin alone, along the starting moments and against them, as a mean over the cells with spin, µΩ·cm": [340, 800], "the same for the perfect crystal, which should give zero, µΩ·cm": 21.5, "states at the Fermi level, per eV and atom": 0.28, "the perfect crystal's states there": 0.35, "mean and largest size of an atom's moment, μB": [0.25, 2.87], "each cell's net moment and the sum of its atoms' moments' sizes, μB": [[39.1, 45.7], [33.4, 47.8], [41.3, 48.0]]}, "LDA": {"the residual resistivity, in µΩ·cm": 323, "the same from each cell alone, µΩ·cm": [339, 314, 314], "the same from η of 0.2 to 0.6 eV, µΩ·cm": 320, "the same for each spin alone, along the starting moments and against them, as a mean over the cells with spin, µΩ·cm": [660, 630], "the same for the perfect crystal, which should give zero, µΩ·cm": 38.4, "states at the Fermi level, per eV and atom": 0.45, "the perfect crystal's states there": 0.36, "mean and largest size of an atom's moment, μB": [0.11, 1.9], "each cell's net moment and the sum of its atoms' moments' sizes, μB": [[16.8, 18.5], [19.8, 21.7], [20.1, 22.6]]}}, "the methods' range, as % of their mean": 30, "the resistivity over the number of defects for each 100 of all the sites, µΩ·cm": {"PBEsol": 48, "r²SCAN": 38, "LDA": 52}, "each element's rough share of the states at the Fermi level within the atoms' spheres, in PBEsol, %": {"Fe": 94, "Si": 6}, "the relaxed cells, in PBEsol": {"density, g/cm³": 5.34, "the perfect crystal's density, g/cm³": 5.08, "swelling over the perfect crystal with as many sites, % by volume (unsure by 0.5 points or more)": -0.5, "the largest principal strain of any cell against the perfect crystal, at equal volumes, % (unsure by up to 2 points)": 1.6, "rms move of the atoms from their sites, Å": 0.1, "shortest and typical distance from an atom of the first element to the nearest of the second, Å": {"Fe–Fe": [2.34, 2.49], "Fe–Si": [2.24, 2.3], "Si–Si": [2.31, 2.36]}}, "the first cell": {"vectors, Å": [[-2.624, 7.956, -10.338], [2.674, -7.969, -10.361], [-13.259, -2.659, 0.031]], "atoms, Å": [["Si", -12.08, 1.29, -11.74], ["Si", -11.89, 1.29, -14.1], ["Si", -11.79, 1.35, -6.53], ["Si", -11.88, 1.33, -8.89], ["Si", -9.27, -6.62, -11.72], ["Si", -9.3, -6.62, -14.07], ["Si", -9.1, -4.0, -16.89], ["Si", -11.9, 3.98, -8.89], ["Si", -9.23, -1.36, -16.89], ["Si", -9.23, -1.35, -19.26], ["Si", -9.26, -6.66, -6.57], ["Si", -9.26, -6.65, -8.93], ["Si", -9.47, -4.0, -11.73], ["Si", -9.29, -3.99, -14.07], ["Si", -9.25, -3.95, -6.56], ["Si", -9.25, -3.99, -8.9], ["Si", -11.92, 3.97, -11.71], ["Si", -9.27, -4.0, -3.75], ["Si", -9.29, -1.35, -11.73], ["Si", -9.25, -1.36, -14.08], ["Si", -9.26, -1.14, -6.55], ["Si", -9.11, -1.31, -8.9], ["Si", -9.28, -1.34, -1.36], ["Si", -9.26, -1.33, -3.72], ["Si", -9.31, 1.31, -11.76], ["Si", -9.26, 1.29, -14.09], ["Si", -9.25, 1.34, -8.91], ["Si", -6.61, -6.64, -11.71], ["Si", -6.59, -6.63, -14.05], ["Si", -9.21, 3.91, -8.89], ["Si", -6.59, -1.35, -16.91], ["Si", -6.53, -1.37, -19.27], ["Si", -6.46, -6.65, -6.57], ["Si", -6.6, -6.62, -8.92], ["Si", -6.62, -4.0, -11.73], ["Si", -6.6, -3.96, -14.06], ["Si", -6.62, -3.97, -6.55], ["Si", -6.6, -3.84, -8.91], ["Si", -9.25, 3.97, -11.73], ["Si", -6.63, -3.98, -3.74], ["Si", -6.6, -1.35, -11.72], ["Si", -6.48, -1.35, -14.04], ["Si", -6.64, -1.29, -6.58], ["Si", -6.61, -1.32, -1.38], ["Si", -6.6, -1.32, -3.75], ["Si", -6.59, 1.31, -11.78], ["Si", -6.57, 1.29, -14.12], ["Si", -6.81, 1.48, -6.59], ["Si", -6.62, 1.17, -8.95], ["Si", -3.93, -6.64, -11.7], ["Si", -6.6, 1.35, -3.7], ["Si", -6.63, 3.92, -8.93], ["Si", -3.93, -3.99, -11.72], ["Si", -3.79, -3.85, -14.06], ["Si", -3.94, -1.46, -16.93], ["Si", -3.75, -1.37, -19.3], ["Si", -3.91, -6.66, -8.87], ["Si", -3.98, -4.16, -6.58], ["Si", -3.96, -4.0, -8.92], ["Si", -6.58, 3.95, -11.76], ["Si", -6.58, 3.97, -14.09], ["Si", -3.86, -1.35, -11.8], ["Si", -3.99, -1.35, -6.58], ["Si", -4.09, -1.33, -8.93], ["Si", -3.99, -1.33, -1.45], ["Si", -3.98, -1.31, -3.79], ["Si", -3.92, 1.31, -11.73], ["Si", -3.89, 1.17, -14.09], ["Si", -4.04, 1.31, -6.58], ["Si", -3.99, 1.32, -8.94], ["Si", -1.32, -6.61, -11.79], ["Si", -3.97, 1.46, -3.78], ["Si", -3.8, 3.94, -11.77], ["Si", -3.91, 3.93, -14.1], ["Si", -4.1, 3.97, -6.61], ["Si", -3.99, 4.12, -8.93], ["Si", -1.32, -3.9, -11.76], ["Si", -1.28, -1.29, -17.06], ["Si", -4.07, 1.27, -16.96], ["Si", -1.12, -6.66, -8.98], ["Si", -1.3, -4.04, -6.56], ["Si", -1.31, -4.02, -8.91], ["Si", -1.21, -1.32, -11.72], ["Si", -1.33, -1.34, -6.56], ["Si", -1.34, -1.32, -8.9], ["Si", -1.32, -1.35, -1.46], ["Si", -1.31, -1.36, -3.79], ["Si", -1.32, 1.48, -11.74], ["Si", -1.28, 1.13, -14.12], ["Si", -1.32, 1.32, -6.58], ["Si", -1.31, 1.32, -8.9], ["Si", 1.34, -6.59, -11.83], ["Si", -1.33, 1.36, -3.81], ["Si", -1.28, 3.91, -14.06], ["Si", -14.56, 1.34, -6.59], ["Si", -14.56, 1.34, -8.92], ["Si", -11.95, -6.44, -11.77], ["Si", 1.23, -3.96, -14.18], ["Si", -11.85, -3.98, -16.94], ["Si", -14.69, 4.01, -8.91], ["Si", -1.32, 1.28, -17.01], ["Si", 1.34, -4.03, -6.57], ["Si", 1.35, -4.15, -8.92], ["Si", -12.03, -4.02, -14.11], ["Si", -11.92, -3.99, -6.55], ["Si", -11.92, -3.99, -8.88], ["Si", -14.54, 3.81, -11.77], ["Si", -11.9, -4.0, -3.77], ["Si", -11.93, -1.49, -11.71], ["Si", -11.9, -1.36, -14.1], ["Si", -11.91, -1.3, -6.52], ["Si", -11.88, -1.31, -8.87], ["Si", -11.91, -1.34, -1.41], ["Si", -11.92, -1.33, -3.75], ["Si", -11.91, -1.35, -16.94], ["Si", -12.03, -1.34, -19.3], ["Fe", -13.21, -0.03, -15.48], ["Fe", -13.23, -0.01, -10.22], ["Fe", -13.25, 0.02, -5.15], ["Fe", -13.24, 2.67, -10.22], ["Fe", -13.24, 5.3, -10.29], ["Fe", -10.59, -7.94, -10.45], ["Fe", -10.56, -5.32, -15.54], ["Fe", -10.6, -5.32, -10.21], ["Fe", -10.58, -5.31, -5.16], ["Fe", -10.56, -2.67, -15.49], ["Fe", -10.58, -2.65, -10.2], ["Fe", -10.58, -2.64, -5.18], ["Fe", -10.55, -0.02, -15.55], ["Fe", -10.61, -0.02, -10.35], ["Fe", -9.25, 1.47, -6.62], ["Fe", -10.61, 0.02, -5.04], ["Fe", -10.61, 2.64, -10.38], ["Fe", -6.49, -4.08, -16.98], ["Fe", -10.57, 5.29, -10.32], ["Fe", -7.94, -7.98, -10.31], ["Fe", -7.91, -5.3, -15.37], ["Fe", -7.94, -5.31, -10.32], ["Fe", -7.94, -5.32, -5.18], ["Fe", -7.9, -2.66, -15.46], ["Fe", -7.97, -2.69, -10.43], ["Fe", -6.63, -1.33, -8.84], ["Fe", -7.95, -2.65, -5.13], ["Fe", -7.91, -0.05, -15.4], ["Fe", -7.95, -0.01, -10.45], ["Fe", -7.94, 0.02, -5.06], ["Fe", -7.92, 2.62, -10.39], ["Fe", -6.73, 3.99, -6.64], ["Fe", -5.26, -5.26, -15.32], ["Fe", -7.91, 5.3, -10.36], ["Fe", -5.27, -7.98, -10.34], ["Fe", -6.59, 1.28, -16.97], ["Fe", -5.29, -5.32, -10.3], ["Fe", -7.93, 2.64, -15.39], ["Fe", -5.27, -2.67, -15.45], ["Fe", -3.83, -1.34, -14.05], ["Fe", -5.27, -2.67, -10.41], ["Fe", -5.29, -2.67, -5.16], ["Fe", -5.26, -0.06, -15.51], ["Fe", -5.26, -0.01, -10.43], ["Fe", -5.3, 0.02, -5.17], ["Fe", -5.24, 2.62, -15.41], ["Fe", -5.27, 2.64, -10.35], ["Fe", -5.33, 2.66, -5.16], ["Fe", -1.24, -3.9, -14.05], ["Fe", -5.26, 5.28, -10.48], ["Fe", -1.29, -1.24, -19.29], ["Fe", -2.59, -7.98, -10.3], ["Fe", -2.61, -5.33, -10.31], ["Fe", -2.54, -2.62, -15.55], ["Fe", -1.26, -1.42, -13.99], ["Fe", -2.64, -2.66, -10.26], ["Fe", -2.65, -2.68, -5.2], ["Fe", -2.61, -0.06, -15.61], ["Fe", -2.62, 0.01, -10.32], ["Fe", -2.65, 0.0, -5.14], ["Fe", -2.61, 2.59, -15.52], ["Fe", -1.3, 3.96, -11.83], ["Fe", -2.65, 2.66, -10.2], ["Fe", -2.66, 2.64, -5.3], ["Fe", -2.63, 5.31, -10.35], ["Fe", 0.04, -7.97, -10.55], ["Fe", 1.36, -6.75, -8.94], ["Fe", 0.03, -5.28, -10.47], ["Fe", 0.01, -2.66, -15.69], ["Fe", -12.02, -4.0, -11.84], ["Fe", 0.01, -2.67, -10.17], ["Fe", 0.01, -2.67, -5.19], ["Fe", -13.21, -2.67, -15.58], ["Fe", 0.01, 0.02, -10.23], ["Fe", -13.25, -2.65, -5.15], ["Fe", -13.25, -2.66, -0.16]]}, "notes_on_the_results": {"doubts": ["Its moments are collinear, in the lowest order of one or two starts, and its electrons' spins never flip. Unaligned moments or spin–orbit coupling could raise the value. r²SCAN tends to overestimate metals' moments.", "Above about 300 µΩ·cm, localisation and the functionals' too small gaps matter, so the true value may be far higher.", "The perfect crystal should give zero, but gives 33 µΩ·cm in PBEsol, 22 µΩ·cm in r²SCAN and 38 µΩ·cm in LDA, as the fit can take low transitions between a crystal's own bands for scattering. This value may be too high by about as much.", "The perfect crystal has few or slow carriers, which so few k-points sample poorly, so with few or weak defects the value may be off severalfold.", "The methods differ by over 30%."]}, "run_times": ["relaxations with the learned potential PET-MAD, and not DFT, 4 runs (192 atoms): 27 to 53 s each on 4 vCPUs (AMD EPYC, Intel Xeon).", "PBEsol test for moments, in VASP, 4 runs (192 atoms): 1,466 to 3,345 s each on 32 vCPUs (AMD EPYC, Intel Xeon).", "PBEsol relaxation, in VASP, 4 runs (192 atoms): 864 to 6,067 s each on 32 vCPUs (AMD EPYC).", "r²SCAN single point with optical matrix elements, in VASP, 9 runs (192 atoms): 1,691 to 23,414 s each on 32 vCPUs (AMD EPYC, Intel Xeon).", "PBEsol single point with optical matrix elements, in VASP, 6 runs (192 atoms): 963 to 7,044 s each on 32 vCPUs (AMD EPYC, Intel Xeon).", "LDA single point with optical matrix elements, in VASP, 6 runs (192 atoms): 858 to 6,157 s each on 32 vCPUs (AMD EPYC, Intel Xeon)."]}